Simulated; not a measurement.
{"formula": "Mg(OH)2", "space_group": "P-3m1", "property": "dielectric response", "method": {"name": "r²SCAN perturbation theory for the field, and r²SCAN+rVV10 finite displacements for the vibrations, at 0 K", "program": "dft"}, "notes": ["Harmonic stretches of bonds to H lie several per cent above the real ones.", "Any group that turns in the real crystal, and would add to the static permittivity, is held here in one orientation.", "The indices and the reflectance, at normal incidence, hold well below the gap and above the vibrations, and the polarisability is by Clausius and Mossotti's relation. A single permittivity is a mean over directions, and the single index and the reflectance follow from the mean electronic permittivity. The principal indices are listed lowest first, and the birefringence is their spread.", "Tensors have x along a and y in the plane of a and b, and a Born tensor is that of the atom at its site's listed position, with a row for each direction of the field.", "The listed frequencies are harmonic, at Γ and transverse, with each degenerate set given once. Stability away from Γ wasn't calculated.", "The remaining notes are on the crystal's structure and ground state.", "The gap in r²SCAN+rVV10 is typically 20 to 30% too narrow, by our tests."], "caution": "The crystal's structure or ground state is in some doubt; see the notes after the results.", "values": {"static_permittivity": 7.35, "electronic_permittivity": 2.53, "ionic_permittivity": 4.82, "refractive_index": 1.59, "principal_refractive_indices": [1.588, 1.588, 1.592], "birefringence": 0.004, "reflectance_below_the_gap": 0.052, "electronic_polarisability_Å3_per_formula_unit": 3.16, "static_permittivity_tensor": [[9.0, 0, 0], [0, 9.0, 0], [0, 0, 4.05]], "electronic_permittivity_tensor": [[2.52, 0, 0], [0, 2.52, 0], [0, 0, 2.53]], "born_charges_e": [{"site": "Mg", "mean": 2.03, "tensor": [[2.05, 0, 0], [0, 2.05, 0], [0, 0, 1.98]]}, {"site": "O", "mean": -1.42, "tensor": [[-1.47, 0, 0], [0, -1.47, 0], [0, 0, -1.33]]}, {"site": "H", "mean": 0.41, "tensor": [[0.44, 0, 0], [0, 0.44, 0], [0, 0, 0.34]]}], "infrared_active_frequencies_cm-1": [381, 410, 490, 3823], "permittivity_that_each_adds": [1.56, 2.76, 0.5, 0.01], "other_optical_frequencies_cm-1": [292, 467, 863, 3778], "highest_polar_longitudinal_frequency_cm-1": 3844}, "measured": ["The measured highest infrared-active phonon that isn't an LO mode is 3698 cm⁻¹, at 295 K, by infrared spectroscopy (quoted by Mockenhaupt, thesis, 1999).", "The measured refractive index is 1.581, for light polarised along c, on a powder (Swanson et al., NBS Circular 539, 1956).", "The measured refractive index is 1.561, for light polarised in the basal plane, on a powder (Swanson et al., NBS Circular 539, 1956).", "A measured frequency includes anharmonicity, which a harmonic one leaves out, and a mode that the measurement doesn't see can lie higher.", "An index that is measured with visible or near-infrared light lies above its long-wavelength limit, and the more so the nearer the light is to the gap.", "Measured: electronic permittivity 2.5 (brucite, single crystal, along c, square of measured refractive index).", "Measured: highest zone-centre phonon 3698 cm⁻¹ (brucite, powder, FTIR).", "Measured: highest zone-centre phonon 3697 cm⁻¹ (brucite, powder, FTIR).", "Measured: highest zone-centre phonon 3650 cm⁻¹ (layered 1T brucite type, Raman spectroscopy).", "Measured: refractive index 1.581 (brucite, at 589 nm).", "Measured: refractive index 1.58 (brucite, at 589 nm).", "Measured: refractive index 1.57 (brucite, at 589 nm, single value).", "Measured: size of the birefringence 0.02 (brucite, at 589 nm, uniaxial positive).", "Measured: size of the birefringence 0.021 (brucite, optically positive).", "Measured: static permittivity 7 (powder).", "Measured: static permittivity 8.9 (brucite)."], "structure": {"cell": {"a": 3.134, "c": 4.612}, "sites": [["Mg", "1a", 0, 0, 0], ["O", "2d", "1/3", "2/3", 0.2249], ["H", "2d", "1/3", "2/3", 0.4333]], "relaxed_in": "r²SCAN+rVV10", "starting_structure": "a measured one from the Crystallography Open Database"}, "ground_state": {"method": "r²SCAN+rVV10", "program": "dft", "energy_above_hull_meV_per_atom": 0, "magnetic_order": "none"}, "notes_on_the_results": {"notes": ["Of the 4.82 that the ions add to the mean permittivity, 2.76 comes from the vibration at 410 cm⁻¹ (kinetic energy 93% H), 1.56 from that at 381 cm⁻¹ (58% Mg and 38% O) and 0.50 from that at 490 cm⁻¹ (58% Mg and 40% O). The polar vibrations' mean frequency, weighted by what each adds and taken over inverse squares, is 406 cm⁻¹.", "The lowest optical vibration's kinetic energy is 99% O, and the highest one's 94% H.", "The structure's symmetry forbids piezoelectricity.", "The remaining notes are on the crystal's structure and ground state.", "Learned potentials relaxed some other structures of this formula and put them higher, and DFT didn't calculate them, so one may still be lower."], "on_the_method": {"known_error": "In our tests against measurements, in r²SCAN, electronic permittivities of main-group and closed-shell compounds were typically 4% too high (65 crystals), and static ones under 20 were 4% off (85, mostly measured at room temperature), but no tested crystal was molecular or hydrogen-bonded."}}, "run_times": {"this_property": ["r²SCAN+rVV10 finite-difference Γ-point phonons with their ground state (5 atoms, 288 k-points): 17 s on 4 vCPUs (Intel Xeon).", "r²SCAN DFPT permittivity and Born charges with their ground state (5 atoms, 288 k-points, further k-points of its own for the field's response): 7 s on 4 vCPUs (AMD EPYC).", "Together these used 96 vCPU-seconds."]}}